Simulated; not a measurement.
{"formula": "Sc6Ni2N", "space_group": "P2_1/c", "property": "magnetic ground state among collinear orders", "method": {"name": "r²SCAN", "program": "dft", "known_error": "On metals of V to Ni other than oxides and halides in our tests, it told rightly whether a magnet has a net moment or is an antiferromagnet in 82 of 96, made strong magnets' net moments 14% too large on average, and gave moments to 13 of 22 that have no magnetic order. Its competing phases and elements may have used any of our builds. Put on one zero, their energies agreed within 0.13 meV per atom in nine of ten, but about one magnetic run in fifty ended in another state."}, "structure": {"cell": {"a": 5.946, "b": 6.205, "c": 10.548, "beta": 123.86}, "sites": [["Sc", "4e", 0.1372, 0.0341, 0.2425], ["Sc", "4e", 0.2436, 0.7011, 0.0558], ["Sc", "4e", 0.3562, 0.1891, 0.0528], ["Ni", "4e", 0.2771, 0.0672, 0.7532], ["N", "2a", 0, 0, 0]], "relaxed_in": "r²SCAN", "starting_structure": "a calculated one from the Alexandria database"}, "values": {"magnetic_order": "none", "kind_of_order_is_decided_in_this_method": true, "net_moment_μB_per_formula_unit": 0.0}, "ground_state": {"method": "r²SCAN", "program": "dft", "energy_above_hull_meV_per_atom": 21}, "notes_on_the_results": {"notes": ["No lower state came from starting with parallel or opposed spins."]}}